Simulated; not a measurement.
{"material": "amorphous TiO₂", "defect": "interstitial Br", "method": "These results are calculated by density functional theory, in the hybrid HSE06 unless a key names another functional. The film is modelled by 6 periodic cells, with no surface, which were chosen from 8 for a low energy and a wide gap. First the learned potential PET-MAD-S 1.6 quenched them from the melt at about 50 K/ps, with springs to keep hot anions from pairing. r²SCAN then aged each by keeping whichever of over 100 local disturbances lowered it, and r²SCAN+rVV10 relaxed it to zero stress. Plain r²SCAN then relaxed its atoms once more. Each site is a random hollow of a cell. The film only relaxes about the defect, and isn't melted or annealed with it, so an impurity that was there during growth may be bonded otherwise. The search can move the defect by a bond or more, and to another place at each charge. Our plane-wave PAW DFT code relaxed each charge at fixed volume and spin, first in r²SCAN (500 eV) from distorted starts and from the neighbouring charges' structures, and then in HSE06 (450 eV) from the best of those, at Γ. Spin–orbit coupling and zero-point motion are left out. Charged cells have Kumagai and Oba's correction, and vertical levels that of Gake et al., both in our own code, with the film's dielectric constants from perturbation theory in r²SCAN, at Γ in one to three of its cells.", "known_error": "In our tests, mostly on vacancies, H and main-group guests in oxides and nitrides, a site's thermodynamic level in HSE06 moved by 0.05 eV in VASP at the same structures (root mean square), by 0.2 in a cell four times as large, and by 0.2 with 60% more starts, which moved a mean of six sites by 0.1. Most hardly moved, and a few by 1 eV or more. Those starts moved HSE06's vertical levels by 0.4 eV, and formation energies in both HSE06 and r²SCAN by 0.2, apart from two sites in Si₃N₄. Where we compared them, HSE06's gaps of such cells lay from about 1.5 eV under measured ones (SiO₂ and AlN) to about 1 over (Nb₂O₅), so whether a level near an edge is in a real film's gap isn't settled.", "check_against_measurements": "In HSE06, eleven vertical levels in amorphous oxides were 0.9 eV from measured absorption, photoemission and detrapping energies (root mean square), which misses our bar of 0.6, though an absorption also has the attraction that these leave out. The error in a change was 1.2 eV, against 2.1 for predicting none. HSE06's thermodynamic levels in two silicate glasses failed against redox potentials in melts: under 80% of pairs were in order, and changes were worse than predicting none. A melt compensates each charge and these cells don't, and the errors follow the defect's charge, by about 1 eV for each unit.", "definitions": "A level is the Fermi level at which two relaxed charges are equal in energy, whatever barrier lies between them. A vertical level keeps the atoms of its first charge, and has no attraction between electron and hole. Each method's edges are its own highest filled and lowest empty levels of the same cell with nothing added. They can be tail states, and they and the film's own traps can lie on the miscoordinated atoms that a fast quench leaves. U is the level at which a charge gains an electron less that at which it loses one. It is given only at sites where every carrier is on or beside the defect, so its mean needn't be the difference of the mean levels. A carrier counts as spread if under about half of it lies in a sphere of 15 atoms' volume. So small a cell can't hold a shallow, hydrogen-like state. A state with no unpaired electron is spin-restricted. Each method has its own state of each charge, which is the lowest that it found, except that one with a spread carrier has to be 0.7 eV lower to count, and one with a carrier trapped elsewhere 0.5 eV. Charges that weren't tried can be lower, as the film itself can trap further carriers. A bond is any contact within 0.45 Å of the covalent radii's sum that no third atom bridges at over 80°. Formation energies have the Fermi level at the method's own valence edge, and exchange atoms with solid Br₂. They leave out what the glass itself gained, where undoing the defect shows a gain. An atom's spin or share is that in its Voronoi cell.", "charges_tried": ["+1", "0", "−1"], "site": "3 of 6", "place_angstrom": [1.14, 9.8, 8.91], "the_host_cells_atoms_by_number_of_bonds_in_r2scan": {"O": {"2": 15, "3": 51, "4": 6}, "Ti": {"5": 11, "6": 23, "7": 2}}, "structure_before_relaxing_made_from_the_r2scan_host": {"lattice_angstrom": [[10.487, 0.106, 0.014], [0.114, 10.981, 0.241], [0.017, 0.239, 10.713]], "positions_angstrom": {"O1": [6.76, 10.45, 10.22], "O2": [5.53, 4.83, 2.28], "O3": [4.77, 5.55, 10.15], "O4": [4.25, 8.07, 8.54], "O5": [6.57, 1.28, 1.33], "O6": [2.35, 3.66, 6.35], "O7": [2.44, 10.53, 4.53], "O8": [7.01, 5.62, 9.1], "O9": [0.89, 9.74, 0.11], "O10": [2.96, 9.18, 2.09], "O11": [5.14, 6.14, 7.32], "O12": [2.54, 11.28, 7.85], "O13": [1.26, 11.02, 2.43], "O14": [10.51, 5.24, 1.99], "O15": [5.25, 8.4, 5.93], "O16": [8.03, 5.24, 6.68], "O17": [10.33, 3.77, 10.89], "O18": [1.51, 1.32, -0.18], "O19": [10.34, 4.93, 7.31], "O20": [3.52, 6.74, 1.22], "O21": [10.3, 7.32, 6.8], "O22": [0.78, 2.41, 7.95], "O23": [7.03, 9.34, 4.1], "O24": [3.74, 6.77, 4.85], "O25": [6.07, 3.58, 7.82], "O26": [4.7, 3.18, 0.64], "O27": [0.74, 2.7, 3.22], "O28": [9.84, 6.08, 9.46], "O29": [2.83, 9.12, 6.83], "O30": [0.33, 7.08, 0.6], "O31": [8.21, 10.33, 1.95], "O32": [8.21, 3.77, 2.57], "O33": [4.35, 1.87, 6.59], "O34": [9.52, 1.55, 1.7], "O35": [2.28, 6.34, 6.64], "O36": [9.49, 0.78, 10.05], "O37": [1.32, 7.17, 3.48], "O38": [3.7, 0.89, 0.93], "O39": [1.83, 5.41, 9.43], "O40": [3.73, 10.24, 10.18], "O41": [3.15, 4.97, 3.31], "O42": [10.23, 10.97, 6.58], "O43": [1.46, 1.49, 5.5], "O44": [0.58, 9.13, 5.17], "O45": [6.75, 1.93, 5.93], "O46": [3.51, 2.12, 3.72], "O47": [2.32, 4.02, 0.86], "O48": [6.95, 8.31, 8.52], "O49": [8.75, 9.08, 10.48], "O50": [0.47, 4.95, 4.96], "O51": [6.54, 6.06, 4.81], "O52": [5.69, 9.83, 1.75], "O53": [7.14, 3.56, 0.11], "O54": [5.52, 7.39, 3.0], "O55": [8.14, 7.61, 2.1], "O56": [1.34, 7.93, 8.83], "O57": [5.59, 1.83, 9.49], "O58": [9.43, 2.62, 5.8], "O59": [5.1, 4.12, 5.14], "O60": [5.49, 11.17, 4.68], "O61": [5.88, 7.73, 0.26], "O62": [5.42, 10.62, 7.65], "O63": [3.34, 3.02, 9.01], "O64": [6.24, 2.22, 3.41], "O65": [7.73, 0.83, 7.91], "O66": [9.6, 9.26, 8.29], "O67": [8.37, 7.79, 5.57], "O68": [8.86, 3.25, 8.81], "O69": [8.22, 0.63, 4.18], "O70": [10.38, 9.05, 2.5], "O71": [9.11, 6.4, 3.88], "O72": [7.87, 10.01, 6.6], "Ti73": [10.1, 7.09, 2.41], "Ti74": [6.88, 0.27, 3.06], "Ti75": [0.61, 5.41, 10.81], "Ti76": [2.98, 2.71, 10.76], "Ti77": [8.49, 1.1, 5.98], "Ti78": [5.48, 0.38, 0.22], "Ti79": [4.95, 5.67, 3.89], "Ti80": [7.42, 7.51, 3.91], "Ti81": [9.43, 6.11, 5.74], "Ti82": [3.8, 7.49, 6.71], "Ti83": [4.58, 8.16, 1.65], "Ti84": [1.9, 1.37, 3.67], "Ti85": [1.07, 6.27, 8.04], "Ti86": [3.83, 9.94, 8.34], "Ti87": [7.85, 9.9, 8.75], "Ti88": [0.51, 3.39, 6.18], "Ti89": [2.47, 10.56, 0.81], "Ti90": [1.44, 9.22, 3.44], "Ti91": [6.04, 1.59, 7.64], "Ti92": [1.59, 10.61, 6.23], "Ti93": [5.01, 2.14, 4.78], "Ti94": [0.11, 8.61, 9.93], "Ti95": [6.15, 4.94, 6.49], "Ti96": [5.8, 7.1, 9.22], "Ti97": [2.7, 2.28, 7.46], "Ti98": [3.92, 4.97, 1.14], "Ti99": [9.79, -0.08, 1.13], "Ti100": [6.17, 9.84, 5.77], "Ti101": [9.58, 9.05, 6.4], "Ti102": [9.91, 3.35, 2.09], "Ti103": [5.78, 3.96, 9.72], "Ti104": [6.61, 3.27, 1.87], "Ti105": [2.11, 5.84, 4.5], "Ti106": [8.69, 4.97, 8.52], "Ti107": [7.34, 8.94, 0.95], "Ti108": [10.29, 2.3, 9.58], "Br109": [1.14, 9.8, 8.91]}}, "gap_in_hse06_ev": 4.27, "gap_in_r2scan_ev": 3.01, "levels": [{"charges": "+1/0", "above_valence_edge_in_hse06_ev": 2.72, "below_conduction_edge_in_hse06_ev": 1.55, "above_valence_edge_in_r2scan_ev": 1.84}, {"charges": "0/−1", "above_valence_edge_in_hse06_ev": 1.73, "below_conduction_edge_in_hse06_ev": 2.54, "above_valence_edge_in_r2scan_ev": 1.03}, {"charges": "+1/−1", "above_valence_edge_in_hse06_ev": 2.22, "below_conduction_edge_in_hse06_ev": 2.05, "above_valence_edge_in_r2scan_ev": 1.43}], "vertical_levels": [{"from_charge": "0", "to_charge": "+1", "above_valence_edge_in_hse06_ev": 0.72, "below_conduction_edge_in_hse06_ev": 3.55}, {"from_charge": "0", "to_charge": "−1", "above_valence_edge_in_hse06_ev": 3.2, "below_conduction_edge_in_hse06_ev": 1.07}, {"from_charge": "−1", "to_charge": "0", "above_valence_edge_in_hse06_ev": 0.6, "below_conduction_edge_in_hse06_ev": 3.66}], "u_by_charge_in_hse06_ev": {"0": -0.99}, "states_in_hse06": [{"charge": "+1", "unpaired_electrons": 0, "carriers": "on or beside the defect", "lowest_of_the_charges_tried_at_fermi_levels": "below 2.22 eV", "formation_energy_in_r2scan_ev": 1.33, "correction_included_in_hse06_ev": 0.27, "bonds_of_the_added_Br": "O at 1.81, Ti at 2.55, Ti at 2.91 Å", "new_bonds_between_anions": ["O12–Br109 at 1.81 Å"], "other_minima": [{"uncorrected_energy_over_this_in_hse06_ev": 0.33, "unpaired_electrons": 0}], "unpaired_electrons_tried_in_either_method": [0, 2], "starts": {"HSE06": 2, "r²SCAN": 18}, "largest_force_ev_per_angstrom": 0.016, "relaxed_positions_of_atoms_that_moved_over_0.15_angstrom": {"O6": [2.38, 3.86, 6.03], "O7": [2.35, 10.42, 4.4], "O9": [0.84, 9.74, 0.37], "O12": [2.8, 11.63, 8.25], "O13": [1.39, 11.31, 2.32], "O17": [10.33, 3.68, 11.03], "O18": [1.61, 1.44, -0.36], "O21": [10.06, 7.32, 7.07], "O22": [0.98, 2.68, 7.85], "O24": [3.72, 6.65, 4.97], "O27": [0.7, 2.76, 3.46], "O28": [9.75, 5.94, 9.56], "O29": [2.92, 9.34, 6.97], "O34": [9.49, 1.53, 2.02], "O35": [2.22, 6.48, 6.79], "O36": [9.54, 0.97, 10.31], "O37": [1.32, 6.96, 3.56], "O40": [3.84, 10.19, 10.29], "O42": [10.11, 10.84, 6.1], "O43": [1.53, 1.37, 5.57], "O44": [0.78, 8.8, 5.38], "O56": [1.23, 7.92, 8.97], "O63": [3.5, 3.32, 8.93], "O66": [9.67, 9.56, 8.33], "O67": [8.51, 7.86, 5.42], "O69": [8.07, 0.61, 4.13], "O70": [10.49, 9.03, 2.73], "Ti73": [10.15, 6.93, 2.54], "Ti86": [3.99, 9.96, 8.48], "Ti89": [2.47, 10.59, 1.0], "Ti90": [1.51, 8.81, 3.56], "Ti92": [1.57, 10.4, 6.02], "Ti94": [0.08, 8.65, 10.1], "Ti97": [2.84, 2.63, 7.39], "Ti99": [9.84, 0.0, 1.31], "Ti105": [2.23, 5.47, 4.78], "Br109": [1.13, 10.96, 8.46]}}, {"charge": "0", "unpaired_electrons": 1, "carriers": "on or beside the defect", "formation_energy_in_r2scan_ev": 3.16, "bonds_of_the_added_Br": "O at 2.29, Ti at 2.58, Ti at 2.77, Ti at 2.82 Å", "atoms_with_most_spin": [{"atom": "Br109", "spin": 0.5}, {"atom": "O12", "spin": 0.34, "from_the_added_atom_angstrom": 2.3, "bonds": "Ti at 1.90, Ti at 1.92, Br at 2.29 Å"}], "unpaired_electrons_tried_in_either_method": [1], "starts": {"HSE06": 1, "r²SCAN": 15}, "largest_force_ev_per_angstrom": 0.019, "relaxed_positions_of_atoms_that_moved_over_0.15_angstrom": {"O6": [2.41, 3.84, 5.99], "O9": [0.84, 9.73, 0.44], "O12": [3.06, 11.69, 8.29], "O13": [1.43, 11.3, 2.37], "O15": [5.05, 8.5, 5.9], "O17": [10.31, 3.68, 11.04], "O18": [1.6, 1.46, -0.31], "O21": [10.11, 7.27, 6.97], "O22": [1.02, 2.71, 7.86], "O24": [3.7, 6.6, 5.0], "O27": [0.74, 2.77, 3.47], "O28": [9.69, 5.93, 9.53], "O29": [2.87, 9.35, 7.05], "O30": [0.17, 7.08, 0.65], "O34": [9.53, 1.53, 2.09], "O35": [2.23, 6.44, 6.84], "O36": [9.51, 0.99, 10.41], "O37": [1.33, 6.99, 3.54], "O39": [1.68, 5.41, 9.53], "O40": [3.81, 10.1, 10.36], "O42": [10.09, 10.82, 6.11], "O43": [1.53, 1.38, 5.61], "O44": [0.78, 8.81, 5.41], "O56": [1.16, 7.9, 8.96], "O63": [3.52, 3.32, 8.95], "O69": [8.08, 0.61, 4.13], "O70": [10.47, 9.06, 2.78], "Ti73": [10.18, 6.96, 2.53], "Ti75": [0.46, 5.4, 10.83], "Ti86": [3.95, 10.03, 8.51], "Ti87": [7.72, 9.87, 8.67], "Ti89": [2.48, 10.56, 1.01], "Ti90": [1.5, 8.84, 3.61], "Ti92": [1.55, 10.42, 6.11], "Ti94": [0.06, 8.71, 10.06], "Ti97": [2.88, 2.53, 7.45], "Ti99": [9.85, -0.02, 1.38], "Ti105": [2.26, 5.38, 4.79], "Br109": [0.91, 10.94, 8.55]}}, {"charge": "−1", "unpaired_electrons": 0, "lowest_of_the_charges_tried_at_fermi_levels": "above 2.22 eV", "formation_energy_in_r2scan_ev": 4.19, "correction_included_in_hse06_ev": -0.2, "bonds_of_the_added_Br": "Ti at 2.63, Ti at 2.63, Ti at 2.63 Å", "unpaired_electrons_tried_in_either_method": [0, 2], "starts": {"HSE06": 1, "r²SCAN": 11}, "largest_force_ev_per_angstrom": 0.032, "relaxed_positions_of_atoms_that_moved_over_0.15_angstrom": {"O1": [6.62, 10.44, 10.15], "O6": [2.41, 3.87, 5.86], "O7": [2.35, 10.43, 4.59], "O9": [0.79, 9.77, 0.52], "O10": [2.93, 9.16, 2.27], "O12": [3.36, 11.73, 8.7], "O13": [1.48, 11.32, 2.45], "O15": [4.89, 8.54, 5.86], "O16": [8.0, 5.15, 6.56], "O17": [10.28, 3.71, 11.1], "O18": [1.56, 1.5, -0.21], "O21": [10.12, 7.22, 6.9], "O22": [1.1, 2.75, 7.89], "O24": [3.63, 6.5, 5.03], "O27": [0.81, 2.8, 3.56], "O28": [9.62, 5.94, 9.5], "O29": [2.84, 9.49, 7.24], "O30": [0.04, 7.14, 0.64], "O34": [9.59, 1.56, 2.23], "O35": [2.25, 6.47, 7.0], "O36": [9.45, 1.07, 10.56], "O37": [1.33, 7.01, 3.53], "O38": [3.76, 0.84, 0.75], "O39": [1.62, 5.47, 9.62], "O40": [3.7, 9.75, 10.56], "O41": [3.26, 4.94, 3.2], "O42": [10.06, 10.78, 6.07], "O43": [1.6, 1.37, 5.74], "O44": [0.83, 8.78, 5.5], "O47": [2.45, 3.9, 0.89], "O49": [8.63, 9.2, 10.39], "O51": [6.45, 6.18, 4.8], "O54": [5.39, 7.46, 2.94], "O56": [1.06, 7.94, 8.97], "O58": [9.51, 2.51, 5.88], "O63": [3.55, 3.34, 8.98], "O66": [9.34, 9.15, 8.2], "O69": [8.08, 0.63, 4.15], "O70": [10.45, 9.1, 2.88], "O72": [7.73, 9.97, 6.54], "Ti75": [0.34, 5.47, 10.84], "Ti79": [4.93, 5.89, 3.79], "Ti82": [3.8, 7.47, 6.89], "Ti83": [4.41, 8.23, 1.39], "Ti84": [1.91, 1.37, 3.83], "Ti85": [0.89, 6.29, 8.14], "Ti86": [3.95, 10.01, 8.63], "Ti87": [7.62, 9.84, 8.62], "Ti89": [2.44, 10.53, 1.05], "Ti90": [1.5, 8.85, 3.7], "Ti92": [1.51, 10.42, 6.22], "Ti94": [-0.03, 8.85, 9.98], "Ti97": [2.91, 2.34, 7.6], "Ti99": [9.85, 0.0, 1.48], "Ti100": [6.02, 9.86, 5.74], "Ti102": [9.98, 3.36, 2.3], "Ti105": [2.24, 5.3, 4.66], "Ti106": [8.65, 4.83, 8.41], "Ti108": [10.36, 2.3, 9.75], "Br109": [0.64, 11.01, 8.63]}}]}